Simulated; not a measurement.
{"formula": "KScSiS4", "space_group": "P2_1", "property": "orbital make-up of the electronic states", "method": {"name": "r²SCAN, with Löwdin's projections of the states", "program": "our DFT code", "known_error": "In our tests on 61 crystals, our DFT code and VASP agreed within 0.05 eV on a centre and 1 point on a share nine times in ten, but another choice of orbitals often changes a share by 10 to 60% of itself, and typically moves a centre by 0.1 eV, or by 0.3 for an early metal's d and 0.7 for a metal's p."}, "notes": ["Our DFT code projects the states on free atoms' orbitals, made orthogonal by Löwdin's method, and our own script averages over energy, so counts and shares are approximate.", "A shell's centre is the mean energy of the middle 80% of its filled states, over all its element's atoms, and its marks are the means around their 10% and 90% points. Its count includes its share of the bonds, so a formally empty shell has one too.", "Energies are from the valence-band top, and states are counted down to −17 eV. A shell may have gaps between its marks, so its centre is a mean and needn't be a level. Weight in a distant band can pull a mark far out, and the centre too.", "The shares of the highest filled and the lowest empty state are means over any states that are degenerate with them. Those within 0.3 eV can differ, since a flatter band nearby can outweigh that state.", "The rest of the states lies in shells that aren't named, such as most elements' outer s, or in no orbital, as between the atoms. Most metals' empty p shells aren't projected on, so their neighbours' counts and shares take in part of that weight.", "The d shell of Sc is wide enough to take in part of the neighbours' states, so its weight in the filled states can be too high.", "The remaining notes are on the crystal's structure and ground state.", "The gap in r²SCAN is typically 20 to 30% too narrow, by our tests."], "structure": {"cell": {"a": 6.176, "b": 6.502, "c": 8.534, "beta": 107.76}, "sites": [["K", "2a", 0.2395, 0, 0.4382], ["Sc", "2a", 0.2695, 0.9819, 0.9518], ["Si", "2a", 0.2764, 0.5179, 0.1667], ["S", "2a", 0.0589, 0.5787, 0.9281], ["S", "2a", 0.0733, 0.5149, 0.3235], ["S", "2a", 0.4751, 0.2535, 0.7896], ["S", "2a", 0.4865, 0.253, 0.1901]], "relaxed_in": "r²SCAN", "starting_structure": "a calculated one from the Open Quantum Materials Database"}, "values": {"filled_shells": {"K 3p": {"electrons_per_atom": 6.0, "centre_eV": -12.92, "lower_mark_eV": -13.0, "upper_mark_eV": -12.7}, "Sc 3d": {"electrons_per_atom": 1.5, "centre_eV": null, "lower_mark_eV": null, "upper_mark_eV": -0.5}, "Si 3p": {"electrons_per_atom": 2.2, "centre_eV": null, "lower_mark_eV": null, "upper_mark_eV": -2.7}, "S 3p": {"electrons_per_atom": 4.8, "centre_eV": -1.98, "lower_mark_eV": -4.6, "upper_mark_eV": -0.4}}, "shares_within_0.3_eV_of_the_valence_band_top_percent": {"S 3p": 93, "Sc 3d": 4, "the rest": 2}, "shares_within_0.3_eV_of_the_conduction_band_bottom_percent": {"Sc 3d": 81, "S 3p": 7, "Si 3p": 1, "the rest": 11}, "shares_of_the_highest_filled_state_percent": {"S 3p": 95, "Sc 3d": 4, "the rest": 1}, "shares_of_the_lowest_empty_state_percent": {"Sc 3d": 77, "S 3p": 10, "Si 3p": 2, "the rest": 11}}, "ground_state": {"method": "r²SCAN", "program": "our DFT code", "energy_above_hull_meV_per_atom": 21, "magnetic_order": "none"}, "notes_on_the_results": {"notes": ["Part of Sc 3d lies far down, among the s bands, which pull its lower mark down to −8.6 eV, and can pull its centre too, which comes out at −2.15 eV, so neither is given as a value.", "Part of Si 3p lies far down, among the s bands, which pull its lower mark down to −12.2 eV, and can pull its centre too, which comes out at −6.73 eV, so neither is given as a value.", "The highest energy at which K 3p holds most of the states is −12.78 eV, and the next band begins 0.40 eV above that."]}, "run_times": {"this_property": ["Our DFT code, r²SCAN single point with density of states (14 atoms, 60 k-points, 630-point k-mesh for the density of states): 92 s on 16 vCPUs (Intel Xeon)."]}}